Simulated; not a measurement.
{"formula": "PrB4", "space_group": "P4/mbm", "property": "relaxed structure and formation energy", "method": {"name": "r²SCAN", "program": "our DFT code", "known_error": "On compounds of trivalent lanthanides with 4f in the core in our tests, it missed measured volumes by 1.5% and five formation enthalpies by 0.1 eV per atom on average. Its competing phases and elements may have used one too. Put on one zero, their energies agreed within 0.13 meV per atom in nine of ten, but about one magnetic run in fifty ended in another state."}, "notes": ["A learned potential took the relaxation's first steps, and DFT finished it. No distortion of lower symmetry was looked for, except any that an order of spins or orbitals brings, so the crystal may be unstable against one.", "The hull is built from a list of measured and predicted phases of these elements, in the same method. Most of those were relaxed by a learned potential and then loosely by DFT, which in a few left the potential's cell as it was.", "The states at the Fermi level are averaged over about 0.1 eV.", "A label such as B1 counts that element's sites, in the structure's order.", "Our list of phases has no other structure of this formula, so none was compared.", "Pr is calculated as trivalent, with its 4f electrons held in the core, so their moment and levels are left out. Its PAW file is pslibrary's, regenerated with an added f projector that was set by agreement with VASP.", "Holding 4f in the core leaves false steps in formation energy from one lanthanide to the next. The energy above the hull mostly cancels these steps. A frozen 4f shell overstates the lanthanides' contraction. In our r²SCAN tests against measured cells, insulators' volumes were typically 2% too large with Pr or Nd and 1 to 2% too small with Dy to Tm, against 0.5% too large with Y, La or Lu."], "values": {"formation_energy_eV_per_atom": -0.604, "energy_above_hull_meV_per_atom": 0, "band_gap_eV": 0.0, "states_at_fermi_level_per_eV_per_atom": 0.09, "unenhanced_sommerfeld_coefficient_mJ_per_K2_per_mol_of_atoms": 0.21, "density_g_per_cm3": 5.57, "volume_Å3_per_atom": 10.98, "magnetic_order_without_4f_moments": "none", "dimensions_of_bonding": 3, "is_polar": false, "nearest_neighbours_Å": {"B–B": 1.71, "Pr–B": 2.8}, "neighbours": {"Pr": "18 B at 2.80 to 3.14 Å and 5 Pr (1 at 3.75 and 4 at 3.77 Å)", "B1": "5 B (1 at 1.71 and 4 at 1.78 Å) and 4 Pr at 2.80 Å", "B2": "3 B (2 at 1.77 and 1 at 1.82 Å) and 6 Pr (4 at 2.94 and 2 at 3.14 Å)", "B3": "5 B (1 at 1.77, 2 at 1.78 and 2 at 1.83 Å) and 4 Pr (2 at 2.83 and 2 at 2.90 Å)"}, "lowest_mixture_of_other_formulas": [{"formula": "PrB6", "space_group": "Pm-3m", "share_of_atoms": 0.6, "formation_energy_eV_per_atom": -0.549, "structure_is_from": "the Materials Project"}, {"formula": "Pr2B5", "space_group": "C2/c", "share_of_atoms": 0.4, "formation_energy_eV_per_atom": -0.545, "structure_is_from": "the Materials Project"}], "energy_above_that_mixture_meV_per_atom": -57}, "measured": ["The measured magnetic order is ferromagnetic (quoted by Babizhetskyy et al., Zeitschrift für Naturforschung B, 2007). The calculation holds the 4f electrons of Pr in the core, and so leaves out their moments.", "A real order can be non-collinear, or repeat over a longer distance than any of the few arrangements that are calculated.", "Measured: density 5.74 g/cm³ (tetragonal).", "Measured: density 5.66 g/cm³ (X-ray lattice parameters)."], "structure": {"cell": {"a": 7.276, "c": 4.148}, "sites": [["Pr", "4g", 0.1823, 0.6823, 0], ["B", "4e", 0, 0, 0.2057], ["B", "4h", 0.4114, 0.9114, 0.5], ["B", "8j", 0.0388, 0.1732, 0.5]], "relaxed_in": "r²SCAN", "before_relaxation": {"source": "a calculated one from the Materials Project", "space_group": "P4/mbm", "cell": {"a": 7.273, "c": 4.146}, "sites": [["Pr", "4g", 0.183, 0.683, 0], ["B", "4e", 0, 0, 0.2056], ["B", "4h", 0.4115, 0.9115, 0.5], ["B", "8j", 0.0388, 0.1732, 0.5]]}}, "notes_on_the_results": {"notes": ["The formation energy is relative to double hcp Pr and α-rhombohedral B.", "The relaxed crystal is itself among the listed phases, one from the Materials Project, and the Materials Project or the COD lists a sample in its space group.", "No moments survive from a start with parallel spins.", "Its electrons could fill whole bands, but these overlap the next by at least 0.72 eV."]}, "run_times": {"relaxation_and_ground_state": ["The learned potential PET-OMat, first guess at the structure, which DFT may not use (20 atoms): 9 s on 4 vCPUs (Intel Xeon).", "Our DFT code, r²SCAN single point, 4 runs (20 atoms): from 8 s (160 k-points, light settings) to 17 s (384 k-points) on 4 vCPUs (AMD EPYC), summing to 48 s.", "Our DFT code, r²SCAN relaxation (20 atoms, 225 k-points, 6 steps): 12 s on 16 vCPUs (AMD EPYC).", "Our DFT code, r²SCAN single point with band energies (20 atoms, 192 k-points, bands at 128 k-points): 12 s on 16 vCPUs (AMD EPYC).", "Together these used 10 vCPU-minutes."]}}